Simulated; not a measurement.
{"formula": "Cu2Zn3(SO4)2(OH)6·4H2O", "space_group": "P-1", "property": "infrared spectrum", "method": {"name": "r²SCAN, from the harmonic vibrations at Γ and the Born charges, with those charges from Berry phases, and with the electronic permittivity in HSE06", "program": "dft", "known_error": "In our tests of r²SCAN on 200 measured infrared and Raman lines of 41 crystals, half of the frequencies were within 1.6% and nine in ten within 7%, soft ones worst, but no intensity was compared with a measurement; none of those tests was on a magnet."}, "notes": ["In our tests HSE06's electronic permittivity was 5% below the measured one in MnO, and 7 to 25% below PBEsol+U's in four oxides.", "By symmetry, the optical modes are 54Ag, seen in Raman spectra alone; and 60Au, seen in infrared spectra alone.", "Only a few kinds of bond are examined in naming a mode's motion, so it may also stretch others.", "The lines are at their harmonic, transverse frequencies. Stability away from Γ wasn't calculated. Intensities are areas, averaged over directions and for a mole of the formula as it's written. A relative one has the largest as 100, and is null where symmetry forbids the line. Only the main shares of the kinetic energy are given.", "Harmonic stretches of bonds to H lie several per cent above the real ones.", "The remaining notes are on the crystal's structure and ground state.", "r²SCAN can choose the wrong magnetic order, or give one to a crystal that really has none."], "caution": "Some of these results are doubtful; see the notes after them.", "structure": {"cell": {"a": 5.387, "b": 6.344, "c": 10.511, "alpha": 94.97, "beta": 88.8, "gamma": 90.39}, "sites": [["Cu", "1a", 0, 0, 0], ["Cu", "1c", 0, 0.5, 0], ["Zn", "1b", 0, 0, 0.5], ["Zn", "2i", 0.49, 0.7498, 0.0037], ["H", "2i", 0.1041, 0.7879, 0.1792], ["H", "2i", 0.1827, 0.3347, 0.6362], ["H", "2i", 0.2177, 0.6468, 0.4351], ["H", "2i", 0.3257, 0.4977, 0.8219], ["H", "2i", 0.3095, 0.9899, 0.8191], ["H", "2i", 0.345, 0.73, 0.5657], ["H", "2i", 0.4142, 0.1994, 0.5861], ["S", "2i", 0.2319, 0.2971, 0.2807], ["O", "2i", 0.0707, 0.4715, 0.3353], ["O", "2i", 0.1344, 0.7658, 0.0881], ["O", "2i", 0.1511, 0.0942, 0.3283], ["O", "2i", 0.21, 0.2762, 0.1387], ["O", "2i", 0.2419, 0.1904, 0.618], ["O", "2i", 0.2834, 0.7746, 0.4842], ["O", "2i", 0.3203, 0.4839, 0.9129], ["O", "2i", 0.3219, 0.997, 0.9109], ["O", "2i", 0.4931, 0.3457, 0.3129]], "relaxed_in": "r²SCAN", "starting_structure": "a measured one from the Crystallography Open Database"}, "values": {"infrared_active_lines": 60, "strongest_line_cm-1": 3271, "its_intensity_km_per_mol": 5737, "total_intensity_km_per_mol": 28965, "highest_polar_longitudinal_frequency_cm-1": 3764, "lines": [{"frequency_cm-1": 22, "symmetry": "Au", "relative_intensity": 0, "raman_active": false, "kinetic_energy": "O 49%, Zn 25%, Cu 17%"}, {"frequency_cm-1": 55, "symmetry": "Au", "relative_intensity": 0, "raman_active": false, "kinetic_energy": "O 43%, Zn 32%, Cu 16%"}, {"frequency_cm-1": 68, "symmetry": "Ag", "relative_intensity": null, "raman_active": true, "kinetic_energy": "O 65%, Zn 22%"}, {"frequency_cm-1": 80, "symmetry": "Ag", "relative_intensity": null, "raman_active": true, "kinetic_energy": "O 43%, Zn 42%"}, {"frequency_cm-1": 82, "symmetry": "Au", "relative_intensity": 0, "raman_active": false, "kinetic_energy": "O 77%", "motion": "turns SO₄ groups"}, {"frequency_cm-1": 92, "symmetry": "Ag", "relative_intensity": null, "raman_active": true, "kinetic_energy": "O 73%, S 18%", "motion": "shifts SO₄ groups"}, {"frequency_cm-1": 96, "symmetry": "Au", "relative_intensity": 0, "raman_active": false, "kinetic_energy": "Cu 75%"}, {"frequency_cm-1": 101, "symmetry": "Ag", "relative_intensity": null, "raman_active": true, "kinetic_energy": "O 78%"}, {"frequency_cm-1": 105, "symmetry": "Au", "relative_intensity": 0, "raman_active": false, "kinetic_energy": "Zn 44%, Cu 41%"}, {"frequency_cm-1": 112, "symmetry": "Au", "relative_intensity": 0, "raman_active": false, "kinetic_energy": "O 60%, Zn 19%, Cu 16%"}, {"frequency_cm-1": 123, "symmetry": "Au", "relative_intensity": 2, "raman_active": false, "kinetic_energy": "O 52%, Zn 37%"}, {"frequency_cm-1": 135, "symmetry": "Au", "relative_intensity": 3, "raman_active": false, "kinetic_energy": "Zn 43%, O 40%"}, {"frequency_cm-1": 139, "symmetry": "Ag", "relative_intensity": null, "raman_active": true, "kinetic_energy": "O 76%"}, {"frequency_cm-1": 141, "symmetry": "Au", "relative_intensity": 3, "raman_active": false, "kinetic_energy": "O 47%, Zn 31%"}, {"frequency_cm-1": 142, "symmetry": "Au", "relative_intensity": 1, "raman_active": false, "kinetic_energy": "Zn 48%, Cu 33%, O 17%"}, {"frequency_cm-1": 154, "symmetry": "Ag", "relative_intensity": null, "raman_active": true, "kinetic_energy": "O 81%", "motion": "shifts H₂O groups"}, {"frequency_cm-1": 162, "symmetry": "Ag", "relative_intensity": null, "raman_active": true, "kinetic_energy": "O 67%, Zn 24%"}, {"frequency_cm-1": 162, "symmetry": "Au", "relative_intensity": 1, "raman_active": false, "kinetic_energy": "O 58%, Zn 27%"}, {"frequency_cm-1": 166, "symmetry": "Ag", "relative_intensity": null, "raman_active": true, "kinetic_energy": "O 49%, Zn 44%"}, {"frequency_cm-1": 173, "symmetry": "Ag", "relative_intensity": null, "raman_active": true, "kinetic_energy": "O 79%"}, {"frequency_cm-1": 178, "symmetry": "Au", "relative_intensity": 0, "raman_active": false, "kinetic_energy": "O 79%"}, {"frequency_cm-1": 181, "symmetry": "Au", "relative_intensity": 0, "raman_active": false, "kinetic_energy": "Cu 58%, O 34%"}, {"frequency_cm-1": 195, "symmetry": "Au", "relative_intensity": 0, "raman_active": false, "kinetic_energy": "O 54%, Zn 21%, Cu 18%"}, {"frequency_cm-1": 197, "symmetry": "Au", "relative_intensity": 0, "raman_active": false, "kinetic_energy": "Cu 57%, O 32%"}, {"frequency_cm-1": 204, "symmetry": "Ag", "relative_intensity": null, "raman_active": true, "kinetic_energy": "O 65%, Zn 19%"}, {"frequency_cm-1": 210, "symmetry": "Ag", "relative_intensity": null, "raman_active": true, "kinetic_energy": "O 53%, Zn 40%"}, {"frequency_cm-1": 223, "symmetry": "Au", "relative_intensity": 4, "raman_active": false, "kinetic_energy": "O 58%, Zn 27%"}, {"frequency_cm-1": 226, "symmetry": "Ag", "relative_intensity": null, "raman_active": true, "kinetic_energy": "O 87%", "motion": "shifts H₂O groups"}, {"frequency_cm-1": 231, "symmetry": "Au", "relative_intensity": 0, "raman_active": false, "kinetic_energy": "Zn 37%, O 33%, Cu 26%"}, {"frequency_cm-1": 236, "symmetry": "Ag", "relative_intensity": null, "raman_active": true, "kinetic_energy": "O 71%, Zn 21%", "motion": "shifts OH groups"}, {"frequency_cm-1": 254, "symmetry": "Au", "relative_intensity": 3, "raman_active": false, "kinetic_energy": "O 83%", "motion": "shifts H₂O groups"}, {"frequency_cm-1": 262, "symmetry": "Ag", "relative_intensity": null, "raman_active": true, "kinetic_energy": "O 86%", "motion": "shifts H₂O groups"}, {"frequency_cm-1": 273, "symmetry": "Au", "relative_intensity": 5, "raman_active": false, "kinetic_energy": "O 77%", "motion": "shifts H₂O groups"}, {"frequency_cm-1": 284, "symmetry": "Ag", "relative_intensity": null, "raman_active": true, "kinetic_energy": "O 86%", "motion": "shifts OH groups"}, {"frequency_cm-1": 300, "symmetry": "Au", "relative_intensity": 0, "raman_active": false, "kinetic_energy": "O 75%", "motion": "shifts OH groups"}, {"frequency_cm-1": 309, "symmetry": "Ag", "relative_intensity": null, "raman_active": true, "kinetic_energy": "O 89%", "motion": "shifts OH groups"}, {"frequency_cm-1": 312, "symmetry": "Ag", "relative_intensity": null, "raman_active": true, "kinetic_energy": "O 85%", "motion": "shifts H₂O groups"}, {"frequency_cm-1": 322, "symmetry": "Au", "relative_intensity": 2, "raman_active": false, "kinetic_energy": "O 76%", "motion": "shifts OH groups"}, {"frequency_cm-1": 335, "symmetry": "Ag", "relative_intensity": null, "raman_active": true, "kinetic_energy": "O 85%", "motion": "shifts OH groups"}, {"frequency_cm-1": 337, "symmetry": "Au", "relative_intensity": 4, "raman_active": false, "kinetic_energy": "O 77%", "motion": "shifts H₂O groups"}, {"frequency_cm-1": 354, "symmetry": "Ag", "relative_intensity": null, "raman_active": true, "kinetic_energy": "O 91%", "motion": "shifts H₂O groups"}, {"frequency_cm-1": 356, "symmetry": "Au", "relative_intensity": 2, "raman_active": false, "kinetic_energy": "O 78%", "motion": "shifts OH groups"}, {"frequency_cm-1": 361, "symmetry": "Au", "relative_intensity": 0, "raman_active": false, "kinetic_energy": "O 77%", "motion": "stretches Zn–O"}, {"frequency_cm-1": 375, "symmetry": "Au", "relative_intensity": 4, "raman_active": false, "kinetic_energy": "O 73%, Zn 17%", "motion": "shifts OH groups"}, {"frequency_cm-1": 387, "symmetry": "Ag", "relative_intensity": null, "raman_active": true, "kinetic_energy": "O 87%", "motion": "shifts OH groups"}, {"frequency_cm-1": 406, "symmetry": "Au", "relative_intensity": 0, "raman_active": false, "kinetic_energy": "O 68%, Cu 24%", "motion": "shifts OH groups"}, {"frequency_cm-1": 419, "symmetry": "Ag", "relative_intensity": null, "raman_active": true, "kinetic_energy": "O 89%", "motion": "shifts OH groups"}, {"frequency_cm-1": 431, "symmetry": "Ag", "relative_intensity": null, "raman_active": true, "kinetic_energy": "O 95%", "motion": "bends SO₄ groups"}, {"frequency_cm-1": 432, "symmetry": "Au", "relative_intensity": 0, "raman_active": false, "kinetic_energy": "O 89%", "motion": "bends SO₄ groups"}, {"frequency_cm-1": 440, "symmetry": "Au", "relative_intensity": 1, "raman_active": false, "kinetic_energy": "O 78%", "motion": "shifts OH groups"}, {"frequency_cm-1": 446, "symmetry": "Ag", "relative_intensity": null, "raman_active": true, "kinetic_energy": "O 96%", "motion": "bends SO₄ groups"}, {"frequency_cm-1": 455, "symmetry": "Au", "relative_intensity": 0, "raman_active": false, "kinetic_energy": "O 94%", "motion": "bends SO₄ groups"}, {"frequency_cm-1": 458, "symmetry": "Au", "relative_intensity": 2, "raman_active": false, "kinetic_energy": "O 75%, Cu 19%", "motion": "shifts OH groups"}, {"frequency_cm-1": 459, "symmetry": "Ag", "relative_intensity": null, "raman_active": true, "kinetic_energy": "O 91%", "motion": "shifts OH groups"}, {"frequency_cm-1": 463, "symmetry": "Ag", "relative_intensity": null, "raman_active": true, "kinetic_energy": "O 91%", "motion": "shifts OH groups"}, {"frequency_cm-1": 472, "symmetry": "Ag", "relative_intensity": null, "raman_active": true, "kinetic_energy": "O 91%", "motion": "shifts OH groups"}, {"frequency_cm-1": 479, "symmetry": "Au", "relative_intensity": 1, "raman_active": false, "kinetic_energy": "O 71%, Cu 20%", "motion": "shifts OH groups"}, {"frequency_cm-1": 498, "symmetry": "Au", "relative_intensity": 5, "raman_active": false, "kinetic_energy": "O 60%, H 20%, Cu 19%", "motion": "shifts OH groups"}, {"frequency_cm-1": 530, "symmetry": "Ag", "relative_intensity": null, "raman_active": true, "kinetic_energy": "H 87%", "motion": "turns H₂O groups"}, {"frequency_cm-1": 546, "symmetry": "Au", "relative_intensity": 3, "raman_active": false, "kinetic_energy": "H 77%, O 20%", "motion": "turns H₂O groups"}, {"frequency_cm-1": 588, "symmetry": "Ag", "relative_intensity": null, "raman_active": true, "kinetic_energy": "O 63%, S 21%, H 15%", "motion": "bends SO₄ groups"}, {"frequency_cm-1": 592, "symmetry": "Au", "relative_intensity": 8, "raman_active": false, "kinetic_energy": "O 70%, S 22%", "motion": "bends SO₄ groups"}, {"frequency_cm-1": 595, "symmetry": "Ag", "relative_intensity": null, "raman_active": true, "kinetic_energy": "O 60%, H 20%, S 20%", "motion": "bends SO₄ groups"}, {"frequency_cm-1": 604, "symmetry": "Au", "relative_intensity": 11, "raman_active": false, "kinetic_energy": "O 66%, S 21%", "motion": "bends SO₄ groups"}, {"frequency_cm-1": 610, "symmetry": "Au", "relative_intensity": 5, "raman_active": false, "kinetic_energy": "O 70%, S 22%", "motion": "bends SO₄ groups"}, {"frequency_cm-1": 611, "symmetry": "Ag", "relative_intensity": null, "raman_active": true, "kinetic_energy": "O 73%, S 21%", "motion": "bends SO₄ groups"}, {"frequency_cm-1": 628, "symmetry": "Ag", "relative_intensity": null, "raman_active": true, "kinetic_energy": "H 82%, O 17%", "motion": "turns OH groups"}, {"frequency_cm-1": 630, "symmetry": "Au", "relative_intensity": 5, "raman_active": false, "kinetic_energy": "H 78%, O 20%", "motion": "turns OH groups"}, {"frequency_cm-1": 642, "symmetry": "Au", "relative_intensity": 2, "raman_active": false, "kinetic_energy": "H 86%", "motion": "turns H₂O groups"}, {"frequency_cm-1": 648, "symmetry": "Ag", "relative_intensity": null, "raman_active": true, "kinetic_energy": "H 81%, O 17%", "motion": "turns H₂O groups"}, {"frequency_cm-1": 676, "symmetry": "Ag", "relative_intensity": null, "raman_active": true, "kinetic_energy": "H 73%, O 26%"}, {"frequency_cm-1": 678, "symmetry": "Au", "relative_intensity": 19, "raman_active": false, "kinetic_energy": "H 81%, O 18%", "motion": "turns OH groups"}, {"frequency_cm-1": 707, "symmetry": "Ag", "relative_intensity": null, "raman_active": true, "kinetic_energy": "H 84%, O 15%", "motion": "turns OH groups"}, {"frequency_cm-1": 717, "symmetry": "Au", "relative_intensity": 9, "raman_active": false, "kinetic_energy": "H 84%, O 15%", "motion": "turns OH groups"}, {"frequency_cm-1": 755, "symmetry": "Ag", "relative_intensity": null, "raman_active": true, "kinetic_energy": "H 88%", "motion": "turns OH groups"}, {"frequency_cm-1": 763, "symmetry": "Au", "relative_intensity": 3, "raman_active": false, "kinetic_energy": "H 87%", "motion": "turns OH groups"}, {"frequency_cm-1": 798, "symmetry": "Au", "relative_intensity": 12, "raman_active": false, "kinetic_energy": "H 88%"}, {"frequency_cm-1": 812, "symmetry": "Ag", "relative_intensity": null, "raman_active": true, "kinetic_energy": "H 91%", "motion": "turns OH groups"}, {"frequency_cm-1": 819, "symmetry": "Ag", "relative_intensity": null, "raman_active": true, "kinetic_energy": "H 92%", "motion": "turns OH groups"}, {"frequency_cm-1": 824, "symmetry": "Au", "relative_intensity": 6, "raman_active": false, "kinetic_energy": "H 92%", "motion": "turns H₂O groups"}, {"frequency_cm-1": 826, "symmetry": "Au", "relative_intensity": 9, "raman_active": false, "kinetic_energy": "H 88%", "motion": "turns OH groups"}, {"frequency_cm-1": 828, "symmetry": "Ag", "relative_intensity": null, "raman_active": true, "kinetic_energy": "H 93%"}, {"frequency_cm-1": 853, "symmetry": "Au", "relative_intensity": 0, "raman_active": false, "kinetic_energy": "H 89%", "motion": "turns OH groups"}, {"frequency_cm-1": 857, "symmetry": "Ag", "relative_intensity": null, "raman_active": true, "kinetic_energy": "H 90%", "motion": "turns OH groups"}, {"frequency_cm-1": 927, "symmetry": "Au", "relative_intensity": 16, "raman_active": false, "kinetic_energy": "H 92%", "motion": "turns H₂O groups"}, {"frequency_cm-1": 930, "symmetry": "Ag", "relative_intensity": null, "raman_active": true, "kinetic_energy": "H 87%", "motion": "turns H₂O groups"}, {"frequency_cm-1": 975, "symmetry": "Au", "relative_intensity": 5, "raman_active": false, "kinetic_energy": "O 50%, H 47%"}, {"frequency_cm-1": 982, "symmetry": "Ag", "relative_intensity": null, "raman_active": true, "kinetic_energy": "O 61%, H 39%", "motion": "stretches S–O symmetrically"}, {"frequency_cm-1": 987, "symmetry": "Ag", "relative_intensity": null, "raman_active": true, "kinetic_energy": "H 58%, O 40%", "motion": "turns H₂O groups"}, {"frequency_cm-1": 994, "symmetry": "Au", "relative_intensity": 2, "raman_active": false, "kinetic_energy": "O 56%, H 43%", "motion": "stretches S–O symmetrically"}, {"frequency_cm-1": 1062, "symmetry": "Au", "relative_intensity": 32, "raman_active": false, "kinetic_energy": "O 54%, S 42%", "motion": "stretches S–O antisymmetrically"}, {"frequency_cm-1": 1107, "symmetry": "Ag", "relative_intensity": null, "raman_active": true, "kinetic_energy": "O 53%, S 43%", "motion": "stretches S–O antisymmetrically"}, {"frequency_cm-1": 1110, "symmetry": "Au", "relative_intensity": 26, "raman_active": false, "kinetic_energy": "O 53%, S 42%", "motion": "stretches S–O antisymmetrically"}, {"frequency_cm-1": 1119, "symmetry": "Ag", "relative_intensity": null, "raman_active": true, "kinetic_energy": "O 54%, S 43%", "motion": "stretches S–O antisymmetrically"}, {"frequency_cm-1": 1127, "symmetry": "Au", "relative_intensity": 21, "raman_active": false, "kinetic_energy": "O 49%, S 41%", "motion": "stretches S–O antisymmetrically"}, {"frequency_cm-1": 1129, "symmetry": "Ag", "relative_intensity": null, "raman_active": true, "kinetic_energy": "O 49%, S 41%", "motion": "stretches S–O antisymmetrically"}, {"frequency_cm-1": 1613, "symmetry": "Ag", "relative_intensity": null, "raman_active": true, "kinetic_energy": "H 94%", "motion": "bends H₂O groups"}, {"frequency_cm-1": 1629, "symmetry": "Au", "relative_intensity": 3, "raman_active": false, "kinetic_energy": "H 94%", "motion": "bends H₂O groups"}, {"frequency_cm-1": 1639, "symmetry": "Au", "relative_intensity": 3, "raman_active": false, "kinetic_energy": "H 94%", "motion": "bends H₂O groups"}, {"frequency_cm-1": 1671, "symmetry": "Ag", "relative_intensity": null, "raman_active": true, "kinetic_energy": "H 94%", "motion": "bends H₂O groups"}, {"frequency_cm-1": 3209, "symmetry": "Au", "relative_intensity": 44, "raman_active": false, "kinetic_energy": "H 95%", "motion": "stretches O–H"}, {"frequency_cm-1": 3212, "symmetry": "Ag", "relative_intensity": null, "raman_active": true, "kinetic_energy": "H 93%", "motion": "stretches O–H"}, {"frequency_cm-1": 3247, "symmetry": "Ag", "relative_intensity": null, "raman_active": true, "kinetic_energy": "H 94%", "motion": "stretches O–H"}, {"frequency_cm-1": 3271, "symmetry": "Au", "relative_intensity": 100, "raman_active": false, "kinetic_energy": "H 92%", "motion": "stretches O–H antisymmetrically"}, {"frequency_cm-1": 3388, "symmetry": "Ag", "relative_intensity": null, "raman_active": true, "kinetic_energy": "H 95%", "motion": "stretches O–H"}, {"frequency_cm-1": 3396, "symmetry": "Au", "relative_intensity": 44, "raman_active": false, "kinetic_energy": "H 95%", "motion": "stretches O–H"}, {"frequency_cm-1": 3605, "symmetry": "Ag", "relative_intensity": null, "raman_active": true, "kinetic_energy": "H 94%", "motion": "stretches O–H"}, {"frequency_cm-1": 3606, "symmetry": "Au", "relative_intensity": 39, "raman_active": false, "kinetic_energy": "H 94%", "motion": "stretches O–H"}, {"frequency_cm-1": 3699, "symmetry": "Au", "relative_intensity": 12, "raman_active": false, "kinetic_energy": "H 94%", "motion": "stretches O–H"}, {"frequency_cm-1": 3704, "symmetry": "Ag", "relative_intensity": null, "raman_active": true, "kinetic_energy": "H 94%", "motion": "stretches O–H"}, {"frequency_cm-1": 3749, "symmetry": "Au", "relative_intensity": 2, "raman_active": false, "kinetic_energy": "H 94%", "motion": "stretches O–H"}, {"frequency_cm-1": 3751, "symmetry": "Ag", "relative_intensity": null, "raman_active": true, "kinetic_energy": "H 94%", "motion": "stretches O–H"}, {"frequency_cm-1": 3757, "symmetry": "Au", "relative_intensity": 13, "raman_active": false, "kinetic_energy": "H 94%", "motion": "stretches O–H"}, {"frequency_cm-1": 3763, "symmetry": "Ag", "relative_intensity": null, "raman_active": true, "kinetic_energy": "H 94%", "motion": "stretches O–H"}]}, "ground_state": {"method": "r²SCAN", "program": "dft", "energy_above_hull_meV_per_atom": 2, "magnetic_order": "ferrimagnetic"}, "notes_on_the_results": {"notes": ["The Born charges, as means over directions and each element's atoms, are 1.78 for Cu, 2.27 for Zn, 0.54 for H, 3.62 for S and −1.40 for O. A line's dipole needn't follow from the mean Born charges, since their principal values run from 1.37 to 2.09 for Cu, from 1.58 to 2.81 for Zn, from 0.23 to 1.50 for H and from −2.75 to −0.82 for O.", "The polar mode at 22 cm⁻¹ is so soft that a small error in the forces would move it far.", "The lowest vibration at Γ, at 22 cm⁻¹, is too near zero to tell whether the crystal would distort.", "The remaining notes are on the crystal's structure and ground state.", "Its opposed Cu moments are equal, as in an antiferromagnet, and it counts as ferrimagnetic only because no symmetry relates their sites.", "Without a U, the gap in r²SCAN of a compound with moments on an open d shell can be several times too narrow."]}, "run_times": {"this_property": ["r²SCAN finite-difference Γ-point phonons with their ground state (39 atoms, 50 k-points, spin-polarised): 39 min on 16 vCPUs (Intel Xeon).", "r²SCAN single point with Berry-phase polarisation, 118 runs (39 atoms, 90 k-points, spin-polarised): 31 to 95 s each on 16 vCPUs, summing to 1.8 h.", "HSE06 single point (39 atoms, 18 k-points, spin-polarised): 59 s on 16 vCPUs (Intel Xeon).", "HSE06 DFPT permittivity and Born charges with their ground state (39 atoms, 18 k-points, further k-points of its own for the field's response, spin-polarised): 10 min on 32 vCPUs (Intel Xeon).", "Together these used 45 vCPU-hours."]}}